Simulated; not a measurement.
{"property": "XPS core-level shifts at a defect", "host": "rutile SnO₂", "formula": "SnO2", "space_group": "P4_2/mnm", "defect": "C on a site of O", "symbol": "C_O(+2)", "charge": 2, "series": ["Core-level shifts of the host's atoms around a guest on a site of O in rutile SnO₂"], "method": "Every value is calculated by DFT, and not measured, in the plane-wave PAW program VASP 6.6.1. The cell has 120 sites, on a lattice from r²SCAN in our DFT code, with one mean-value k-point, a cutoff of 410 eV and the PAW files C, O and Sn_d. The start is the lowest state of this charge in an earlier search of many sites, shapes and spins, in r²SCAN and HSE06. Its relaxation is in the meta-GGA r²SCAN, as a closed shell. That state's bonds, charges and core levels are used to choose at most three atoms, within 5.5 Å of the defect. On that structure, r²SCAN, the screened hybrid HSE06 and the GGA PBEsol give each one's binding energy as the difference of two total energies (ΔSCF), without and with a whole core hole. Its electron leaves the cell, the valence electrons relax, and the atoms and the other core electrons are held. The hole has no spin, and there is no spin–orbit coupling. Such an energy holds a constant of the PAW file, so only its shift is given, from a reference in the same supercell. Our own code aligns each cell with the perfect one by its far atoms' core levels, and takes out the potential of a charged defect's images, as Kumagai and Oba's point charges (Phys. Rev. B 89, 195205) in the crystal's calculated static permittivity. Bader charges are from critic2, with the smooth valence density summed in the whole density's basins, so they can differ from all-electron ones. The warm-ups start from neutral atoms' density, which in a charged cell draws a harmless warning from VASP's mixer (BRMIX).", "definitions": "A positive shift is to a higher binding energy. It's that between two peaks of one sample, with one Fermi level, in the limit of few defects. A defect that moves the Fermi level also moves all the peaks together, which isn't counted. A charged defect's own potential is counted, with no screening by free carriers or by a nearby defect of the other sign. The initial-state part is from the Kohn–Sham core level in the ground state, and the screening part is the rest, which is negative where the electrons screen the hole better than at the reference. The final state is the one that an SCF with a closed shell reached, and there are no satellites, widths or intensities. Few atoms lie beside a dilute defect, so a shift doesn't show that its peak could be seen. A small v is a vacancy.", "lab_check": "This method missed its lab check, whose mark was a mean miss of 25%. On 36 shifts of a host's atom with one or two known bonds changed, r²SCAN's mean miss was 0.63 eV, or 56% of the measured shifts' mean size (59% in HSE06 and 52% in PBEsol). Of the 34 that were measured at 0.3 eV or more, it gave 33 the right sign and 1 almost no shift, but it gave the smaller shift of Si–H in silicon the wrong sign. All are lines of O, C, Si, Ge or As, so no metal's line was checked, and none was measured at a lone defect in a bulk crystal. They are of the same bond at a surface, at an interface or in a film, where its strain, screening and charge differ. Our shift was too large in 13 of the 14 where our defect was charged (mostly O–H), and too small in 15 of the 22 where it was neutral. On 6 shifts between two forms of a guest, mostly in heavily doped or implanted samples, r²SCAN's mean miss was 2.55 eV (89%), with every sign right. Most of that miss is from two shifts in SiO₂ between forms of opposite charge, which it made about 2.5 times too large.", "known_error": "In our tests in r²SCAN, a cell about twice as large moved 35 shifts at 16 charged defects by a mean 0.02 eV (1.5% of their mean size) and at most 0.08, and 12 shifts at 6 neutral ones by a mean 0.04 eV (6%) and at most 0.15, at a deep defect in silicon. A cutoff of 600 eV with harder PAW files for the light elements moved 20 shifts by a mean 0.01 eV (0.7%). Like atoms' core levels in the perfect cells differ by up to 0.04 eV, and mostly by under 0.01, so a shift of under 0.1 eV means little. Searching 61 defects again, with three times the random moves, found a lower state at 7 of their 183 stable charges (4%).", "notes": ["Any electrons in the empty site are counted in its neighbours' Bader charges, and can be shared out unevenly among like atoms, so only their sum is reliable.", "C's own line isn't given, as this defect is the reference for C's other forms in this crystal."], "lines": [{"line": "Sn 3d", "atom": "Sn2", "which": "the Sn whose bonds the defect changes most, or one of several such, which is on or near a site of its own, 1.2 Å from the nearest part of the defect", "neighbours_in_r²SCAN": "3 O at 2.02 to 2.32 Å and 1 C at 2.10 Å", "Bader_charge_in_r²SCAN_e": 1.4, "against": "the line of Sn in the perfect crystal", "shift_eV": {"r²SCAN": 0.24, "HSE06": 0.22, "PBEsol": 0.21}, "agreement_between_methods": "The three methods agree on the sign. They span 0.03 eV, or 13% of their mean size.", "parts_in_r²SCAN_eV": {"initial_state": 0.81, "screening": -0.57}, "alignment_and_images_included_in_r²SCAN_eV": 0.61, "reference_sites_in_r²SCAN": [{"neighbours": "6 O at 2.06 to 2.07 Å", "Bader_charge_e": 2.58}]}, {"line": "O 1s", "atom": "O3", "which": "the O whose bonds the defect changes most, or one of several such, which is on or near a site of its own, 1.3 Å from the nearest part of the defect", "neighbours_in_r²SCAN": "1 C at 1.28 Å and 2 Sn at 2.14 to 2.43 Å", "Bader_charge_in_r²SCAN_e": -1.26, "against": "the line of O in the perfect crystal", "shift_eV": {"r²SCAN": 2.87, "HSE06": 2.91, "PBEsol": 2.76}, "agreement_between_methods": "The three methods agree on the sign. They span 0.15 eV, or 5% of their mean size.", "parts_in_r²SCAN_eV": {"initial_state": 2.58, "screening": 0.29}, "alignment_and_images_included_in_r²SCAN_eV": 0.59, "reference_sites_in_r²SCAN": [{"neighbours": "3 Sn at 2.06 to 2.07 Å", "Bader_charge_e": -1.29}]}, {"line": "Sn 3d", "atom": "Sn5", "which": "of the Sn at and around the defect, the one with the largest initial-state shift, which is on or near a site of its own, 2.2 Å from the nearest part of the defect", "neighbours_in_r²SCAN": "5 O at 2.00 to 2.08 Å", "Bader_charge_in_r²SCAN_e": 2.42, "against": "the line of Sn in the perfect crystal", "shift_eV": {"r²SCAN": 0.78, "HSE06": 0.83, "PBEsol": 0.75}, "agreement_between_methods": "The three methods agree on the sign. They span 0.08 eV, or 10% of their mean size.", "parts_in_r²SCAN_eV": {"initial_state": 1.05, "screening": -0.27}, "alignment_and_images_included_in_r²SCAN_eV": 0.58, "reference_sites_in_r²SCAN": [{"neighbours": "6 O at 2.06 to 2.07 Å", "Bader_charge_e": 2.58}]}], "structure_in_r²SCAN": {"shape": "One C lies between the sites, with 2 O at 1.28 to 1.31 Å and 1 Sn at 2.10 Å. A 3-fold site of O is empty, 2.97 Å from the C. Of the host's other atoms, these have drawn together: Sn–Sn from 3.73 to 2.94 Å. Of the host's other atoms, these have drawn apart: O–Sn from 2.07 to 2.90 Å and O–Sn from 2.06 to 2.98 Å.", "largest_force_eV_per_Å": 0.04, "triplet_above_the_closed_shell_at_this_structure_and_k_point_eV": 2.34, "nearest_and_most_shifted_atoms": {"columns": "atom, x, y and z (Å from the defect's middle), Bader charge (e), and initial-state shift (eV; O 1s and Sn 3d) from its own site in the perfect crystal, or for one of the defect's own atoms from its reference", "rows": ["C1 1.223 -0.789 0.300 +1.30 –", "Sn2 -0.579 -0.151 -0.559 +1.40 +0.81", "O3 1.798 -1.875 -0.046 -1.26 +2.58", "O4 1.575 -0.142 1.388 -1.28 +2.14", "Sn5 -2.245 1.783 1.373 +2.42 +1.05", "Sn6 -2.240 1.800 -1.992 +2.38 +0.88", "O7 -0.788 -1.497 1.315 -1.25 +0.52", "O8 -3.062 2.606 -0.301 -1.26 +1.00", "O9 1.023 0.395 -2.019 -1.27 +0.10", "O10 3.518 0.780 -0.311 -1.27 +0.64", "O11 -0.715 3.118 1.277 -1.27 +0.79", "Sn12 0.157 -0.784 2.958 +2.56 +0.88", "O13 -3.551 0.230 1.282 -1.27 +0.78", "O14 -3.566 0.239 -1.891 -1.28 +0.66", "O15 -0.699 3.138 -1.896 -1.27 +0.69", "O16 -0.733 -1.590 -1.969 -1.26 +0.70", "Sn17 2.684 -3.084 -1.953 +2.56 +0.99", "O18 3.515 -3.929 -0.298 -1.27 +0.86"]}, "primitive_cell_Å": ["0.0000 0.0000 3.2007", "4.7596 0.0000 0.0000", "0.0000 4.7596 0.0000"], "supercell_matrix": [[-2, 2, -1], [2, -1, -2], [-2, -2, 1]], "nearest_image_Å": 12.4}, "run_times": ["r²SCAN relaxation in VASP, with core levels and a triplet's single point (120 atoms): 1,204 s on 16 vCPUs (AMD EPYC).", "r²SCAN relaxation of the perfect cell in VASP, with core levels (120 atoms): 275 s on 16 vCPUs (AMD EPYC).", "r²SCAN single point in VASP, and its Bader charges in critic2, 2 runs (120 atoms): 158 to 169 s each on 16 vCPUs (AMD EPYC).", "r²SCAN single points without a core hole and with each, in VASP, from a semilocal warm-up, 3 runs (120 atoms): 376 to 787 s each on 16 vCPUs (AMD EPYC).", "HSE06 single point without a core hole, in VASP, from a semilocal warm-up, 2 runs (120 atoms): 693 to 1,071 s each on 16 vCPUs (AMD EPYC).", "HSE06 single point with a core hole, in VASP, from a semilocal warm-up, 5 runs (120 atoms): 606 to 1,626 s each on 16 vCPUs (AMD EPYC).", "PBEsol single points without a core hole and with each, in VASP, from a semilocal warm-up, 3 runs (120 atoms): 220 to 293 s each on 16 vCPUs (AMD EPYC).", "PBEsol single point without a core hole, in VASP, from a semilocal warm-up (120 atoms): 95 s on 16 vCPUs (Intel Xeon)."]}